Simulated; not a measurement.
{"formula": "BaBi2SnS6", "space_group": "R3", "property": "second-order optical susceptibility", "method": {"name": "r²SCAN perturbation theory to third order, for the electrons at low frequency with the ions held, on the structure from r²SCAN+rVV10", "program": "The DFT code, with our own scripts for the figures over directions", "known_error": "In our tests on CdTe, ZnGeP₂, GaAs and ZnO, whose gaps in r²SCAN are under 1.5 eV, the largest entries were 1.2, 1.2, 1.35 and 3.2 times those measured with infrared light (ZnO's by Zu et al., arXiv:2304.14532), and a smaller entry was far rougher."}, "notes": ["The response has local fields but no excitons, and keeps r²SCAN's own gap, which is about 1.1 eV on its k-mesh, though a mesh can miss the band edges.", "d is half of χ⁽²⁾, in Voigt's notation with x along a and z along c. Symmetry, and Kleinman's at low frequency, gives the entries that aren't listed, and all change sign in the inverted crystal.", "A powder's d is Kurtz and Perry's root mean square over orientations, which ignores phase matching. The largest d is a size, without its sign.", "If spin–orbit coupling, which this response leaves out, makes the real gap narrower than r²SCAN's is without it, the electrons' response is probably larger, and if it closes or inverts the gap these values don't hold.", "Where a cation has a lone pair, as Pb, Bi and Sn can, r²SCAN can greatly overstate the polar distortion, as it did in PbTiO₃ and Sn₂P₂S₆.", "The tests that give the known error had no compound of Bi.", "The remaining notes are on the crystal's structure and ground state.", "Without spin–orbit coupling, the gap in r²SCAN+rVV10 of a compound of Pb, Bi or Po can be far wider than the real one, as it is in PbTe and Bi₂Te₃.", "With spin–orbit coupling a gap in r²SCAN+rVV10 is usually too narrow, so it needn't be nearer the real one than the gap without."], "values": {"powder_d_pm_per_V": 61.1, "largest_d_with_pump_and_harmonic_polarised_alike_pm_per_V": 81.3, "light_polarised_for_that_d": "at θ = 53° from z and φ = −32° from x", "d_pm_per_V": {"d31": -50.9, "d33": -44.8, "d22": -25.3, "d11": 3.28}, "refractive_indices_for_light_polarised": {"across c": 3.073, "along c": 3.064}, "miller_ratio_pm_per_V": 0.102}, "structure": {"cell": {"a": 7.082, "c": 18.831}, "sites": [["Ba", "3a", 0, 0, 0], ["Bi", "3a", 0, 0, 0.2113], ["Bi", "3a", 0, 0, 0.7272], ["Sn", "3a", 0, 0, 0.5274], ["S", "9b", 0.0311, 0.3449, 0.1231], ["S", "9b", 0.0894, 0.7219, 0.2843]], "relaxed_in": "r²SCAN+rVV10", "starting_structure": "a calculated one from the Alexandria database"}, "ground_state": {"method": "r²SCAN+rVV10", "program": "dft", "energy_above_hull_meV_per_atom": 112, "magnetic_order": "none"}, "notes_on_the_results": {"notes": ["Miller's ratio is the powder's d over the cube of the mean linear susceptibility. The run bounds its own numerical error at 0.03 pm/V in an entry of d."]}, "run_times": {"this_property": ["r²SCAN DFPT Raman tensors and χ⁽²⁾ with their ground state (10 atoms, 4×4×4 k-mesh, 6×6×6 k-mesh for the density and further k-points of its own for the field's response): 5.6 min on 16 vCPUs (Intel Xeon)."]}}